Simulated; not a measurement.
{"formula": "Cr2AlC", "space_group": "R-3m", "property": "magnetic ground state among collinear orders", "method": {"name": "r²SCAN", "program": "dft", "known_error": "On metals of V to Ni other than oxides and halides in our tests, it told rightly whether a magnet has a net moment or is an antiferromagnet in 82 of 96, made strong magnets' net moments 14% too large on average, and gave moments to 13 of 22 that have no magnetic order. Its competing phases and elements may have used one too. Put on one zero, their energies agreed within 0.13 meV per atom in nine of ten, but about one magnetic run in fifty ended in another state."}, "notes": ["The moments are spins alone, and a site's is that within a sphere whose radius is about 0.4 of its atom's shortest bond.", "r²SCAN puts the magnetic metals Cr, Fe and Co too low in energy beside many of their compounds, so one that has been made can seem unstable, most of all where that element is among its competing phases.", "r²SCAN can give a metal moments that are too large, or that the real one lacks, and can choose the wrong order."], "caution": "Some of these results are doubtful; see the notes after them.", "structure": {"cell": {"a": 2.922, "c": 19.261}, "sites": [["Cr", "6c", 0, 0, 0.2218], ["Al", "3a", 0, 0, 0], ["C", "3b", 0, 0, 0.5]], "relaxed_in": "r²SCAN", "starting_structure": "a calculated one from the Alexandria database"}, "values": {"magnetic_order": "antiferromagnetic", "kind_of_order_is_decided_in_this_method": true, "net_moment_μB_per_formula_unit": 0.0, "site_moments_μB": {"Cr": [1.75, -1.75], "Al": [0.06, -0.06]}, "list_of_orders": [{"order": "the ground state's order (spins opposed in all of the Cr–Cr pairs at 2.71 Å and none at 4.62 Å)", "energy_meV_per_magnetic_atom": -76}, {"order": "parallel spins", "energy_meV_per_magnetic_atom": 0}, {"order": "spins opposed in 2/3 of the Cr–Cr pairs at 2.71 Å and 2/3 at 4.62 Å (1.4 μB on Cr)", "energy_meV_per_magnetic_atom": 7.1}, {"order": "spins opposed in 1/3 of the Cr–Cr pairs at 2.71 Å and 1/3 at 4.62 Å", "energy_meV_per_magnetic_atom": 31}]}, "ground_state": {"method": "r²SCAN", "program": "dft", "energy_above_hull_meV_per_atom": 55}, "notes_on_the_results": {"notes": ["By their coarse meshes of k-points, the list's energies can be several meV off.", "The crystal lies 55 meV per atom above another structure of this formula, one from the Materials Project in space group P6_3/mmc.", "Spins are opposed in all of the Cr–Cr pairs at 2.71 Å and in none at 2.92 Å. The spins form (001) layers 2.1 to 4.3 Å apart, two up and two down.", "This is the lowest state found from 22 collinear starts. The list's distances and energies, per Cr, are from rougher runs with fewer k-points, on one structure close to the final one. With the two compared states relaxed and with the full k-points, this state lies 60 meV per Cr below parallel spins. The list leaves out further states, from +48 up."]}}